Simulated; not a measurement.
{"formula": "HgBeSe2", "space_group": "I-42d", "property": "point defect", "of": {"defect": "Al on Be's site"}, "method": {"name": "HSE06 supercell at one k-point, with the atoms held where r²SCAN left them after a search in PBEsol, and corrected for its size", "program": "VASP 6.6.1, with our DFT code for the band gap and the permittivities, and pydefect 0.10.1 for the correction"}, "notes": ["Charges from +1 to −1 were calculated, in a supercell of 48 atoms whose images lie 10.6 Å apart. There, at one mean-value k-point, away from Γ, VASP relaxed nine defect structures with PBEsol, and then, with r²SCAN, the best at each charge that the defect held. A relaxation stops, often at its first step in the second functional, once it is predicted to gain under 4 meV more in the first or 8 meV in the second, and that gain is counted. One that runs out of steps may have up to 50 meV left. The size correction (after Kumagai and Oba) uses a static permittivity of 14.3 to 17.9 by axis.", "Only the nearest neighbours are listed, so longer bonds may be left out.", "A shallow level's depth isn't the hybrid's own, since the model takes its mass and permittivity from the study in r²SCAN.", "The remaining notes are on the crystal's structure and ground state.", "The gap in r²SCAN is typically 20 to 30% too narrow, by our tests."], "caution": "Some of these results are doubtful; see the notes after them.", "values": {"host_band_gap_eV": 1.86, "stable_charges": [1, 0], "transition_levels": [{"charges": "+1/0", "above_valence_band_eV": 1.86, "below_conduction_band_eV": 0.0, "kind": "shallow donor"}]}, "structure": {"cell": {"a": 5.743, "c": 10.849}, "sites": [["Hg", "4a", 0, 0, 0], ["Be", "4b", 0, 0, 0.5], ["Se", "8d", 0.3128, 0.25, 0.125]], "relaxed_in": "r²SCAN", "starting_structure": "a calculated one from the Alexandria database"}, "ground_state": {"method": "r²SCAN", "program": "our DFT code", "energy_above_hull_meV_per_atom": 30, "magnetic_order": "none"}, "notes_on_the_results": {"notes": ["VASP then ran HSE06 on two of the defect's structures and on the perfect cell, with the atoms held. Those are the states that were stable in r²SCAN or might become so, and the hybrid hasn't tested any other charge. The valence-band top is the perfect cell's highest level, moved by r²SCAN's step from its k-point to the true top, and the gap of 1.9 eV is HSE06's by our DFT code. These values leave out spin–orbit coupling, which narrows the ground state's gap by 0.08 eV.", "As the Fermi level rises through the gap, the defect's charge goes from +1 to 0. (+1/0) is shallow: no deeper state of its electron was found, and a hydrogen-like model with a calculated band mass of 0.16 free-electron masses binds it by under 0.01 eV. No negative state was found to be stable in the gap.", "Counting from the valence-band top, the study from r²SCAN's energies, in the same gap, has (+1/0) shallow, under 0.01 eV from the conduction-band bottom by a hydrogen-like model.", "At a charge of +1, it has 4 Se at 2.37 Å, where Be had 4 Se at 2.25 Å.", "In HSE06 some of the charge is in a band at a charge of 0, so that state is left out.", "At a charge of −1 the extra electrons spread widely from each of the search's usual starting structures that settled in PBEsol, whose conduction band lies too low. So three distorted starting structures were relaxed again at a k-point where that band lies 0.38 eV higher. The lowest structure that kept those electrons localised was relaxed in r²SCAN at the usual k-point, and kept them there too.", "These further numbers aren't settled. A state at a charge of 0 isn't counted, since some of the charge is in a band. If it is counted, then by HSE06's own states, at +1 and 0, (+1/0) lies 0.66 eV inside the conduction band. The energy of so spread an electron depends on the cell. At its one k-point, the perfect crystal's lowest empty level lies 0.93 eV above the conduction-band bottom, and the electron gains up to 0.12 eV by exchange with itself."], "on_the_method": {"known_error": "Twenty donors' levels were 0.13 eV from measured ones on average, but the eight deeper than 0.1 eV were 0.3 off and the worst 1.2."}}, "run_times": {"this_property": ["Our DFT code, r²SCAN single point (8 atoms, 75 k-points): 6 s on 4 vCPUs (AMD EPYC).", "Our DFT code, HSE06 single point with band energies (8 atoms, 75 k-points, bands at 1 k-point): 32 s on 16 vCPUs (AMD EPYC).", "Our DFT code, r²SCAN single point with band energies (8 atoms, 5×5×5 k-mesh, bands at 4 k-points): 8 s on 4 vCPUs (AMD EPYC).", "Our DFT code, r²SCAN DFPT Γ-point phonons, permittivity and Born charges with their ground state (8 atoms, 147 k-points, further k-points of its own for the field's response): 46 s on 16 vCPUs (AMD EPYC).", "pydefect, finite-size charge corrections, 10 runs: 1 to 4 s each on 4 vCPUs, summing to 22 s.", "Its runs, timed or not, include those on the perfect crystal, and the semilocal search for the defect's structures."]}}